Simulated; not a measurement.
{"formula": "Rb5Pu3O12", "space_group": "P-62m", "property": "band gap", "method": {"name": "HSE06, without phonons or spin–orbit coupling", "program": "dft", "known_error": "In our tests HSE06 and r²SCAN disagreed on which magnets are half-metals, as on Co₂MnSi and Co₂FeSi, and we have no test of one spin's gap against measurement."}, "notes": ["HSE06 exaggerates a metal's splitting of the spins, and can make a half-metal of one that really has no such gap, or no moments.", "The calculation keeps the crystal's symmetry, so it could miss a gap that needs orbitals or charges to order, or atoms to pair.", "The remaining notes are on the crystal's structure and ground state.", "A partly filled 5f shell has several states in r²SCAN, and a calculation can end in one that is up to 0.1 eV per atom above the lowest, with another gap and another ranking of the magnetic orders.", "r²SCAN can give a metal moments that are too large, or that the real one lacks, and can choose the wrong order."], "caution": "Some of these results are doubtful; see the notes after them.", "structure": {"cell": {"a": 11.198, "c": 3.468}, "sites": [["Rb", "2c", "1/3", "2/3", 0], ["Rb", "3f", 0.2818, 0, 0], ["Pu", "3g", 0.6585, 0, 0.5], ["O", "3f", 0.5408, 0, 0], ["O", "3f", 0.775, 0, 0], ["O", "6k", 0.191, 0.758, 0.5]], "relaxed_in": "r²SCAN", "starting_structure": "a calculated one from the Alexandria database"}, "values": {"band_gap_eV": 0.0, "gap_of_one_spin_eV": 3.84}, "ground_state": {"method": "r²SCAN", "program": "dft", "energy_above_hull_meV_per_atom": 12, "band_gap_eV": 0.0, "band_gap_with_spin_orbit_eV": 0.0, "magnetic_order": "ferromagnetic", "kind_of_order_is_decided_in_this_method": false}, "notes_on_the_results": {"notes": ["It is a half-metal in HSE06: the minority spin has a gap of 3.84 eV, with the Fermi level about 2.1 eV above the gap's lower edge.", "HSE06's state is the lower of two that were found with the d or f orbitals filled differently, by 31 meV per atom.", "In r²SCAN it is a half-metal too.", "The remaining notes are on the crystal's structure and ground state.", "The ground state's moments on plutonium are the spins alone, without the orbital moments that spin–orbit coupling brings. The real moments on plutonium, and their order, may be quite different, or they may vanish.", "The magnetic order is undecided, since the lowest states are too close to rank with confidence.", "r²SCAN puts the filled 5f levels of plutonium too high and the empty ones too low, which can close a gap, and then makes its magnetic order unreliable. Such salts are usually insulators, so the real crystal may well have a gap."]}, "run_times": {"this_property": ["HSE06 single point with band energies (20 atoms, 72 k-points, bands at 6 k-points, spin-polarised): 17 min on 16 vCPUs (Intel Xeon).", "HSE06 single point with band energies, 3 runs (20 atoms, 72 k-points, bands at 6 k-points, spin-polarised): 8.0 to 10 min each on 32 vCPUs (Intel Xeon), summing to 26 min.", "PBEsol+U single point, 5 runs (20 atoms, 20 k-points, spin-polarised): 41 s to 2.4 min each on 4 vCPUs (Intel Xeon), summing to 5.8 min.", "PBEsol+U search for the lowest filling of the orbitals (20 atoms, 20 k-points, spin-polarised, light settings): 3.9 min on 4 vCPUs (Intel Xeon).", "Together these used 19 vCPU-hours."]}}